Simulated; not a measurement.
{"formula": "ZrCrSi", "space_group": "Pnma", "property": "orbital make-up of the electronic states", "method": {"name": "r²SCAN, with Löwdin's projections of the states", "program": "our DFT code", "known_error": "In our tests on 61 crystals, our DFT code and VASP agreed within 0.05 eV on a centre and 1 point on a share nine times in ten, but another choice of orbitals often changes a share by 10 to 60% of itself, and typically moves a centre by 0.1 eV, or by 0.3 for an early metal's d and 0.7 for a metal's p."}, "notes": ["Our DFT code projects the states on free atoms' orbitals, made orthogonal by Löwdin's method, and our own script averages over energy, so counts and shares are approximate.", "A shell's centre is the mean energy of the middle 80% of its filled states, over all its element's atoms, and its marks are the means around their 10% and 90% points. Its count includes its share of the bonds, so a formally empty shell has one too.", "Energies are from the Fermi level, and states are counted down to −17 eV. A shell may have gaps between its marks, so its centre is a mean and needn't be a level. Weight in a distant band can pull a mark far out, and the centre too.", "Densities of states are of both spins, and are converged to about 5%, except beside narrow peaks and in dips. Those at the Fermi level are averaged over about 0.1 eV, so beside a steep edge they take in its tail.", "The rest of the states lies in shells that aren't named, such as most elements' outer s, or in no orbital, as between the atoms. Most metals' empty p shells aren't projected on, so their neighbours' counts and shares take in part of that weight.", "The remaining notes are on the crystal's structure and ground state.", "A real form can lie above another if it is made at high pressure or temperature. DFT can also misrank two forms, as r²SCAN puts rutile above anatase, and hcp Co above bcc.", "r²SCAN puts the magnetic metals Cr, Fe and Co too low in energy beside many of their compounds, so one that has been made can seem unstable, most of all where that element is among its competing phases.", "r²SCAN can give a metal moments that are too large, or that the real one lacks, and can choose the wrong order.", "r²SCAN's large moments on Cr made several metals' volumes over 5% too large in our tests."], "caution": "The crystal's structure or ground state is in some doubt; see the notes after the results.", "structure": {"cell": {"a": 6.721, "b": 3.7, "c": 7.93}, "sites": [["Zr", "4c", 0.0324, 0.25, 0.1709], ["Cr", "4c", 0.1309, 0.25, 0.5586], ["Si", "4c", 0.2632, 0.25, 0.8643]], "relaxed_in": "r²SCAN", "starting_structure": "a calculated one from the Materials Project"}, "values": {"filled_shells": {"Zr 4d": {"electrons_per_atom": 3.2, "centre_eV": -2.01, "lower_mark_eV": -5.7, "upper_mark_eV": -0.4}, "Cr 3d": {"electrons_per_atom": 5.0, "centre_eV": -1.93, "lower_mark_eV": -3.8, "upper_mark_eV": -0.6}, "Si 3p": {"electrons_per_atom": 3.1, "centre_eV": -2.98, "lower_mark_eV": -4.8, "upper_mark_eV": -1.1}}, "states_at_the_fermi_level_per_eV_per_atom": 0.58, "mean_states_per_eV_per_atom_in_ranges_from_the_fermi_level": {"−1.5 to 0 eV": 0.92, "−0.3 to 0 eV": 0.64, "0 to 0.3 eV": 0.47, "0 to 1.5 eV": 0.64}, "shares_at_the_fermi_level_percent": {"Zr 4d": 44, "Cr 3d": 39, "Si 3p": 10, "the rest": 8}, "states_at_the_fermi_level_per_eV_per_atom_of_its_element": {"Zr 4d": 0.75, "Cr 3d": 0.67, "Si 3p": 0.18}}, "ground_state": {"method": "r²SCAN", "program": "our DFT code", "energy_above_hull_meV_per_atom": 25, "magnetic_order": "antiferromagnetic"}, "notes_on_the_results": {"notes": ["Within 1.5 eV of the Fermi level the density of states, per eV and atom and averaged over about 0.1 eV, is highest (1.51) at −1.30 eV. It stays above half of that from −2.08 to −0.98 eV. Within 1.5 eV of the Fermi level it is lowest (0.32) at +0.30 eV.", "The remaining notes are on the crystal's structure and ground state.", "The crystal lies 25 meV per atom above another structure of this formula, one built by analogy with a form of ZrVSi, in space group P4/nmm."]}, "run_times": {"this_property": ["Our DFT code, r²SCAN single point with density of states (12 atoms, 300 k-points, 1,620-point k-mesh for the density of states, spin-polarised): 81 s on 16 vCPUs (AMD EPYC)."]}}